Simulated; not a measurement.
{"material": "amorphous Sn₃₉Ga₃₇In₂₄ oxide", "family": "amorphous oxide semiconductors", "design": {"base": "In", "second": "Sn", "second_percent": 39, "third": "Ga", "third_percent": 37, "fourth": null, "fourth_percent": 0}, "nominal_atomic_percent": {"Ga": 13.73, "In": 8.91, "O": 62.89, "Sn": 14.47}, "method": "One cell of this glass, which learned potentials quenched from the melt and DFT then relaxed. One cell's values scatter about the glass's. Springs kept the hot anions from pairing. So fast a quench leaves more disorder than a real glass has, and the composition may really crystallise or unmix. VASP then calculated the cells in r²SCAN+rVV10 at one k-point, without spin. A cell counts as relaxed if no force is over 0.15 eV/Å. A learned potential proposes how the ions follow a strain or a field, and directions in which it slides are pinned. That can leave one cell's modulus a fifth too high. The moduli are Voigt's averages, an upper bound. Neighbours are counted within 1.32 times the cation's usual distance to its three nearest anions, and their means are over the cations. The mean bond length averages each kind of bond's median. The formation energy is from the elements' crystals and molecules, whose runs had their own cutoff and k-meshes, with no correction. The electrons' responses are plain r²SCAN's. ε∞ is from our DFT code, by perturbation theory on a 3×3×3 mesh, with the cells as VASP had relaxed them. The ions' part of κ is VASP's, with Born charges from a finite field at one k-point. The spectrum is VASP's, of independent electrons on a 3×3×3 mesh, with the empty bands raised by HSE06's shift. Tauc's line is fitted where α is 30,000 to 200,000 per cm, and no gap is given where it ends well below the cells' lowest transitions. The index is at 633 nm, from our DFT code's ε∞, with that spectrum's dispersion.", "check_against_measurements": {"summary": "Against measurements on dense films and bulk glasses of oxides and oxynitrides, this method's mean error, and its root-mean-square error in a change, were: density 1% low and 5% (45 cases); Young's modulus 18% low and 21% (29 cases); index 1% high and 3% (34 cases); dielectric constant κ 3% low and 37% (76 cases); Tauc gap 13% low and 23% (31 cases, and 1 with no value). Over amorphous materials of all sorts, they were 1% high and 2% for 50 bond lengths, and 1% high and 13% for 53 coordination numbers. No formation energy or thermal conductivity was compared. Those cases had ε∞ from VASP's finite field at one k-point, so the index and κ with our DFT code's ε∞ haven't been compared with measurements.", "properties": {"density": {"bar": "met", "least_change_taken_as_resolved": "12%"}, "Young's modulus": {"bar": "missed, with an error in a change of 21% (23% among films), against a bar of 11% and 64% for predicting no change", "least_change_taken_as_resolved": "26%"}, "refractive index": {"bar": "missed, with an error in a change of 4.1% among films, against a bar of 3.5% and 19% for predicting no change", "least_change_taken_as_resolved": "7%"}, "dielectric constant κ": {"bar": "missed, with an error in a change of 37% (45% among films), against a bar of 15% and 90% for predicting no change", "least_change_taken_as_resolved": "57%"}, "mean bond length": {"bar": "missed, with an error in a change of 2.7% among films, against a bar of 2% and 22% for predicting no change", "least_change_taken_as_resolved": "4%"}, "mean coordination number": {"bar": "missed, with an error in a change of 13% (15% among films), against a bar of 10% and 69% for predicting no change", "least_change_taken_as_resolved": "17%"}}}, "atoms_in_the_cell": {"Ga": 13, "In": 9, "O": 61, "Sn": 14}, "density_g_per_cm3": 6.217, "youngs_modulus_gpa": 103.867, "mean_coordination": 5.444, "mean_bond_length_angstrom": 2.031, "formation_energy_ev_per_atom": -1.833, "static_dielectric_constant": 14.08, "refractive_index": 2.089, "bulk_modulus_gpa": 95.758, "shear_modulus_gpa": 39.367, "electronic_dielectric_constant": 4.148, "hse06_gap_between_levels_at_gamma_ev": 2.303, "failures": [], "structure_from_the_learned_potential": {"cubic_cell_side_angstrom": 10.715, "positions_angstrom": {"Ga": [[1.421, 8.977, 2.016], [3.987, 5.102, 10.514], [9.497, 8.992, 8.251], [1.305, 9.671, 9.423], [3.867, 8.45, 0.459], [6.625, 9.296, 3.87], [1.381, 5.613, 7.991], [0.482, 5.132, 5.201], [10.17, 9.902, 3.994], [6.384, 4.936, 7.564], [0.579, 6.491, 0.382], [3.573, 10.374, 7.294], [8.712, 0.743, 6.469]], "In": [[5.915, 1.746, 5.42], [8.996, 6.164, 9.328], [4.812, 2.28, 8.699], [8.588, 0.958, 9.48], [7.034, 3.643, 10.528], [2.971, 0.289, 4.174], [6.565, 7.231, 1.096], [5.688, 4.635, 2.766], [3.345, 3.407, 6.039]], "O": [[6.994, 5.175, 1.207], [2.446, 7.215, 7.226], [2.942, 5.599, 9.087], [1.65, 10.137, 0.591], [3.726, 0.445, 2.2], [6.796, 1.921, 9.293], [10.709, 7.968, 1.389], [3.057, 8.174, 2.066], [5.257, 4.233, 9.492], [1.951, 7.1, 4.449], [4.829, 0.922, 7.076], [7.781, 4.684, 8.828], [1.492, 1.405, 2.991], [0.471, 9.143, 7.659], [6.648, 0.302, 2.976], [9.454, 5.575, 4.252], [0.882, 1.644, 10.065], [1.091, 4.102, 3.749], [4.766, 9.064, 4.242], [4.062, 2.065, 4.562], [7.799, 0.035, 0.512], [0.293, 6.77, 9.26], [9.981, 8.517, 5.164], [6.507, 2.303, 1.425], [9.246, 2.614, 3.321], [9.985, 5.169, 0.416], [5.443, 9.313, 0.677], [7.111, 7.878, 5.198], [8.157, 7.715, 10.491], [10.035, 9.715, 9.903], [4.842, 9.073, 7.872], [10.201, 3.513, 5.709], [2.15, 5.913, 1.054], [1.237, 9.605, 3.687], [7.682, 5.252, 6.189], [5.337, 3.612, 6.794], [7.782, 2.255, 6.133], [2.245, 0.222, 8.44], [4.772, 6.889, 10.509], [3.774, 5.152, 3.893], [0.419, 3.951, 8.661], [1.881, 4.774, 6.372], [1.651, 3.246, 1.097], [2.652, 9.733, 5.847], [10.689, 6.452, 6.505], [6.638, 3.419, 4.056], [1.635, 1.833, 5.904], [5.708, 6.703, 7.572], [8.396, 7.629, 7.622], [4.11, 1.33, 10.56], [6.95, 10.388, 5.542], [2.779, 8.465, 9.695], [9.933, 0.605, 5.09], [9.932, 1.271, 7.88], [9.622, 10.532, 2.351], [5.481, 6.762, 2.821], [7.731, 8.462, 2.472], [8.079, 10.171, 7.816], [2.918, 2.869, 8.079], [9.041, 2.454, 0.323], [4.149, 4.134, 1.375]], "Sn": [[3.836, 7.326, 3.783], [2.48, 4.528, 2.447], [8.805, 6.869, 5.64], [8.233, 1.412, 2.095], [8.989, 9.114, 0.978], [1.245, 8.213, 5.984], [8.378, 3.828, 4.911], [5.478, 0.541, 1.201], [0.331, 2.236, 4.372], [3.984, 7.248, 8.456], [1.146, 1.988, 7.95], [6.609, 8.81, 6.927], [0.049, 3.419, 10.579], [2.321, 1.306, 0.939]]}}, "structure_relaxed_by_dft": {"cubic_cell_side_angstrom": 10.693, "positions_angstrom": {"Ga": [[1.415, 8.961, 2.034], [3.967, 5.09, 10.495], [9.475, 8.952, 8.254], [1.295, 9.656, 9.406], [3.846, 8.434, 0.473], [6.621, 9.276, 3.872], [1.36, 5.605, 7.961], [0.494, 5.145, 5.165], [10.127, 9.885, 3.984], [6.358, 4.918, 7.556], [0.596, 6.493, 0.375], [3.569, 10.35, 7.285], [8.674, 0.723, 6.456]], "In": [[5.914, 1.742, 5.372], [8.98, 6.135, 9.315], [4.801, 2.274, 8.654], [8.569, 0.955, 9.463], [7.013, 3.634, 10.5], [2.979, 0.294, 4.168], [6.544, 7.219, 1.099], [5.688, 4.603, 2.762], [3.345, 3.422, 5.987]], "O": [[6.983, 5.171, 1.195], [2.46, 7.213, 7.179], [2.913, 5.579, 9.063], [1.663, 10.114, 0.599], [3.733, 0.428, 2.193], [6.77, 1.906, 9.276], [10.68, 7.954, 1.395], [3.053, 8.147, 2.095], [5.245, 4.233, 9.453], [1.914, 7.055, 4.427], [4.827, 0.915, 7.02], [7.777, 4.651, 8.802], [1.493, 1.396, 2.959], [0.465, 9.135, 7.637], [6.635, 0.324, 2.999], [9.429, 5.572, 4.239], [0.88, 1.632, 10.043], [1.078, 4.093, 3.713], [4.76, 9.039, 4.262], [4.065, 2.079, 4.506], [7.76, 0.039, 0.519], [0.287, 6.782, 9.233], [9.934, 8.503, 5.162], [6.481, 2.322, 1.438], [9.235, 2.614, 3.32], [9.979, 5.159, 0.417], [5.437, 9.289, 0.681], [7.075, 7.845, 5.199], [8.136, 7.703, 10.467], [10.011, 9.705, 9.9], [4.841, 9.063, 7.896], [10.204, 3.511, 5.707], [2.18, 5.909, 1.042], [1.23, 9.584, 3.716], [7.66, 5.239, 6.178], [5.324, 3.601, 6.759], [7.765, 2.259, 6.135], [2.238, 0.233, 8.422], [4.76, 6.873, 10.485], [3.768, 5.112, 3.926], [0.403, 3.947, 8.642], [1.884, 4.771, 6.347], [1.678, 3.255, 1.076], [2.654, 9.707, 5.831], [10.665, 6.445, 6.503], [6.654, 3.4, 4.04], [1.652, 1.822, 5.87], [5.679, 6.691, 7.549], [8.364, 7.592, 7.622], [4.104, 1.334, 10.528], [6.983, 10.361, 5.544], [2.751, 8.432, 9.683], [9.917, 0.612, 5.084], [9.908, 1.27, 7.862], [9.608, 10.526, 2.333], [5.445, 6.728, 2.807], [7.72, 8.441, 2.482], [8.046, 10.135, 7.841], [2.912, 2.874, 8.039], [9.026, 2.45, 0.335], [4.153, 4.11, 1.384]], "Sn": [[3.824, 7.301, 3.805], [2.49, 4.527, 2.445], [8.781, 6.854, 5.641], [8.21, 1.427, 2.097], [8.965, 9.1, 0.978], [1.233, 8.211, 5.958], [8.376, 3.819, 4.925], [5.481, 0.54, 1.186], [0.34, 2.231, 4.354], [3.964, 7.23, 8.448], [1.142, 1.993, 7.917], [6.594, 8.784, 6.935], [0.057, 3.408, 10.562], [2.329, 1.305, 0.933]]}}, "run_times": ["melt and quench on the learned potential PET-MAD-S 1.6, 6 runs (97 to 100 atoms): 4,520 to 6,127 s each on 4 vCPUs (Intel Xeon).", "r²SCAN response to a field in our DFT code, 4 runs (97 atoms): 26 to 35 s each on one H100."]}